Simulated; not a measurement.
{"formula": "La2Cu5Ga", "space_group": "Cmcm", "property": "relaxed structure and formation energy", "method": {"name": "r²SCAN", "program": "dft", "known_error": "On alloys and other crystals with few anions or none in our tests, it missed measured formation enthalpies by 0.05 eV per atom and volumes by 1.5% on average. Its competing phases and elements may have used any of our builds. Put on one zero, their energies agreed within 0.13 meV per atom in nine of ten, but about one magnetic run in fifty ended in another state."}, "notes": ["A learned potential took the relaxation's first steps, and DFT finished it. No distortion of lower symmetry was looked for, except any that an order of spins or orbitals brings, so the crystal may be unstable against one.", "The hull is built from a list of measured and predicted phases of these elements, in the same method. Most of those were relaxed by a learned potential and then loosely by DFT, which in a few left the potential's cell as it was.", "In our tests the cohesive energies of 22 transition metals missed by 0.4 eV per atom on average, and a compound carries its elements' errors in proportion.", "The states at the Fermi level are averaged over about 0.1 eV.", "A label such as La1 counts that element's sites, in the structure's order.", "The formation energy is relative to double hcp La, fcc Cu and α-Ga.", "Our list of phases has no other structure of this formula, so none was compared."], "structure": {"cell": {"a": 4.296, "b": 15.707, "c": 8.87}, "sites": [["La", "4a", 0, 0, 0], ["La", "4c", 0, 0.2113, 0.25], ["Cu", "4c", 0, 0.4027, 0.25], ["Cu", "8f", 0, 0.1757, 0.6137], ["Cu", "8f", 0, 0.345, 0.5168], ["Ga", "4c", 0, 0.5621, 0.25]], "relaxed_in": "r²SCAN", "before_relaxation": {"source": "a calculated one from the Alexandria database", "space_group": "Cmcm", "cell": {"a": 4.321, "b": 15.776, "c": 8.948}, "sites": [["La", "4a", 0, 0, 0], ["La", "4c", 0, 0.2108, 0.25], ["Cu", "4c", 0, 0.4022, 0.25], ["Cu", "8f", 0, 0.1772, 0.6127], ["Cu", "8f", 0, 0.3457, 0.5181], ["Ga", "4c", 0, 0.5611, 0.25]]}}, "values": {"formation_energy_eV_per_atom": -0.229, "energy_above_hull_meV_per_atom": 54, "cohesive_energy_eV_per_atom": 4.0, "band_gap_eV": 0.0, "states_at_fermi_level_per_eV_per_atom": 0.67, "unenhanced_sommerfeld_coefficient_mJ_per_K2_per_mol_of_atoms": 1.58, "density_g_per_cm3": 7.38, "volume_Å3_per_atom": 18.7, "magnetic_order": "none", "dimensions_of_bonding": 3, "is_polar": false, "nearest_neighbours_Å": {"Cu–Cu": 2.42, "Cu–Ga": 2.5, "La–Cu": 2.94}, "neighbours": {"La1": "10 Cu (2 at 2.94, 4 at 3.25 and 4 at 3.45 Å), 4 Ga at 3.24 Å and 2 La at 3.99 Å", "La2": "13 Cu at 3.01 to 3.27 Å, 2 Ga at 3.18 Å and 2 La at 3.99 Å", "Cu1": "1 Ga at 2.50 Å, 6 Cu (2 at 2.53 and 4 at 2.76 Å) and 5 La (1 at 3.01 and 4 at 3.45 Å)", "Cu2": "6 Cu at 2.42 to 2.79 Å and 4 La (1 at 2.94, 2 at 3.04 and 1 at 3.27 Å)", "Cu3": "4 Cu (2 at 2.46, 1 at 2.53 and 1 at 2.79 Å), 1 Ga at 2.53 Å and 5 La (2 at 3.11, 1 at 3.16 and 2 at 3.25 Å)", "Ga": "3 Cu (1 at 2.50 and 2 at 2.53 Å) and 6 La (2 at 3.18 and 4 at 3.24 Å)"}, "lowest_mixture_of_other_formulas": [{"formula": "LaCu5", "space_group": "P6/mmm", "share_of_atoms": 0.5, "formation_energy_eV_per_atom": -0.137, "structure_is_from": "the Materials Project"}, {"formula": "LaCu2", "space_group": "P6/mmm", "share_of_atoms": 0.312, "formation_energy_eV_per_atom": -0.195, "structure_is_from": "the Materials Project"}, {"formula": "LaGa2", "space_group": "P6/mmm", "share_of_atoms": 0.188, "formation_energy_eV_per_atom": -0.819, "structure_is_from": "the Materials Project"}], "energy_above_that_mixture_meV_per_atom": 54}, "notes_on_the_results": {"notes": ["The relaxed crystal is itself among the listed phases, one from Alexandria.", "No lower state came from starting with parallel or opposed spins."]}, "run_times": {"relaxation_and_ground_state": ["The learned potential PET-MAD, first guess at the structure, which DFT may not use (16 atoms): 13 s on 4 vCPUs (AMD EPYC).", "r²SCAN single point, 12 runs: from 18 s (16 atoms, 144 k-points, light settings) to 2.5 min (32 atoms, 72 k-points, spin-polarised, light settings) on 4 vCPUs, summing to 13 min.", "r²SCAN relaxation (16 atoms, 144 k-points, 6 steps): 65 s on 4 vCPUs (Intel Xeon).", "r²SCAN single point with band energies (16 atoms, 160 k-points, bands at 166 k-points): 23 s on 16 vCPUs (AMD EPYC).", "Together these used 63 vCPU-minutes."]}}